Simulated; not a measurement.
{"material": "amorphous Fe₆₈Co₁₉Y₁₃", "nominal_atomic_percent": {"Co": 19.0, "Fe": 68.0, "Y": 13.0}, "how_its_cells_were_made": "The learned potential PET-OMat-S 1.0 cooled 4 melts of about 100 atoms (starting temperature 1700 to 1800 K) at 13 to 14 K/ps, with its pressure corrected to DFT's, to 45% of their starting temperature, and then to 300 K in a few ps. VASP, in r²SCAN at one k-point, with collinear spin from a ferromagnetic start, then relaxed each glass's atoms and volume at 0 K. So fast a quench leaves more disorder than a real glass has, and the composition may really crystallise or unmix.", "cell": "Number 2 of 4. One cell's values scatter about the glass's.", "atoms_in_the_cell": {"Co": 19, "Fe": 68, "Y": 13}, "structure": {"method": "A learned potential's quench, relaxed in r²SCAN by VASP.", "cubic_cell_side_angstrom": 11.238, "positions_angstrom": {"Co": [[1.03, 4.65, 3.78], [8.71, 6.47, 3.53], [9.87, 10.63, 8.56], [3.06, 6.4, 9.21], [5.4, 3.87, 4.15], [7.37, 9.53, 5.9], [2.35, 5.72, 2.12], [5.79, 6.35, 4.28], [4.75, 1.44, 0.37], [3.7, 9.51, 8.78], [4.17, 1.78, 5.54], [3.69, 10.94, 10.57], [6.99, 1.06, 1.59], [9.47, 2.79, 5.05], [10.49, 5.58, 4.93], [10.02, 2.92, 10.45], [8.29, 10.16, 1.56], [0.35, 9.5, 10.17], [4.3, 8.91, 0.06]], "Fe": [[0.95, 9.6, 5.14], [9.03, 5.69, 1.1], [2.52, 3.37, 5.22], [8.1, 8.65, 3.95], [0.86, 6.9, 8.8], [10.65, 10.53, 1.09], [7.21, 4.9, 2.69], [8.52, 3.2, 1.18], [5.52, 1.53, 3.64], [9.87, 9.68, 6.24], [9.22, 9.37, 10.6], [10.98, 0.58, 10.31], [2.65, 1.76, 9.99], [0.1, 7.35, 6.45], [6.85, 2.43, 10.74], [7.59, 2.66, 3.61], [9.62, 4.16, 3.14], [1.85, 11.1, 8.95], [2.4, 1.74, 7.25], [8.86, 0.85, 0.19], [1.05, 3.03, 10.91], [1.72, 0.23, 0.47], [5.58, 9.55, 7.47], [10.03, 7.99, 8.51], [1.53, 7.08, 4.27], [8.88, 7.26, 6.14], [5.55, 8.84, 4.52], [1.45, 5.38, 6.04], [0.88, 0.13, 2.87], [5.53, 11.11, 5.55], [3.88, 7.56, 3.19], [3.18, 9.79, 4.42], [11.06, 6.34, 2.46], [0.59, 0.13, 6.92], [9.32, 1.14, 2.8], [10.86, 7.5, 11.09], [0.4, 2.68, 6.12], [9.64, 1.28, 6.93], [2.03, 0.88, 4.89], [3.78, 6.86, 0.66], [8.34, 0.35, 5.1], [5.82, 3.11, 1.73], [0.29, 2.49, 3.63], [0.09, 1.99, 8.52], [0.19, 4.28, 1.42], [4.81, 5.3, 2.19], [6.99, 10.75, 3.42], [6.45, 7.35, 6.29], [2.32, 8.33, 10.25], [8.51, 7.0, 10.21], [0.95, 9.18, 7.8], [7.81, 8.56, 8.18], [7.57, 5.95, 7.84], [10.77, 0.57, 4.89], [8.34, 4.55, 9.99], [9.5, 8.15, 1.8], [7.71, 11.07, 7.61], [8.56, 1.7, 9.07], [10.49, 7.97, 4.22], [1.58, 5.96, 11.13], [6.4, 4.03, 8.98], [11.07, 1.8, 1.32], [7.75, 5.03, 5.19], [3.44, 5.42, 4.26], [9.99, 10.09, 3.44], [10.62, 5.26, 10.41], [6.64, 4.99, 0.33], [3.11, 10.66, 6.69]], "Y": [[4.41, 10.6, 2.15], [1.47, 8.66, 1.88], [2.86, 2.66, 2.34], [6.59, 10.44, 10.42], [5.57, 7.16, 9.45], [3.31, 7.75, 6.49], [9.88, 4.59, 7.53], [4.92, 1.21, 8.44], [4.06, 4.14, 10.77], [6.57, 7.71, 1.64], [4.73, 4.77, 6.83], [7.04, 2.52, 6.47], [1.8, 4.19, 8.46]]}}, "density": {"method": "The volume that VASP's r²SCAN gave after the learned potential's quench.", "known_error": "Against 31 measured amorphous metals it was 3% high on average, and its root-mean-square error in a change was 9%.", "g_per_cm3": 7.11}}